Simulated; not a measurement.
{"formula": "Zr2SnC", "space_group": "P6_3/mmc", "property": "a calculation that gave no result", "of": "relaxed structure and ground state", "method": {"name": "AM05", "program": "VASP 6.6.1", "in_general": "The crystal is relaxed with density functional theory in VASP, a plane-wave PAW code, using AM05, a GGA functional, with spin. DFT starts from a learned potential's guess (PET-MAD or PET-OMat) where that lies near the starting structure, and from the starting structure too where the guess goes far. A few collinear magnetic orders are tried wherever a moment survives, and the relaxation keeps the starting symmetry unless such an order lowers it. All this is at 0 K, for perfectly ordered crystals, without zero-point energy, spin–orbit coupling, a Hubbard U or long-range dispersion forces. VASP gives the energies, forces and stresses, and our own optimiser moves the atoms and the cell, with the stress corrected for the finite cutoff."}, "notes": ["Its times may leave out other runs that it had begun."], "structure": {"relaxed_in": null, "starting_structure": "a calculated one from the Materials Project", "before_relaxation": {"space_group": "P6_3/mmc", "cell": {"a": 3.377, "c": 14.655}, "sites": [["Zr", "4f", "1/3", "2/3", 0.5849], ["Sn", "2c", "1/3", "2/3", 0.25], ["C", "2a", 0, 0, 0]]}}, "notes_on_the_results": {"notes": ["The electrons did not reach self-consistency."]}, "run_times": {"this_calculation": ["VASP, AM05 single point (8 atoms, 72 k-points, spin-polarised, light settings): 45 s on 16 vCPUs (AMD EPYC).", "The learned potential PET-OMat, finite-difference Hessian to precondition DFT's relaxation (8 atoms): 8 s on 4 vCPUs (Intel Xeon).", "VASP, AM05 relaxation, with its SCF unconverged, 2 runs (8 atoms, 162 k-points): 49 to 61 s each on 16 vCPUs (AMD EPYC).", "VASP, check of an input that wasn't run, unfinished: 2 s on 16 vCPUs (AMD EPYC).", "Together these used 42 vCPU-minutes."]}}